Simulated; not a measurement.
{"formula": "CaAu2O4", "space_group": "I4_1/a", "property": "shifts of the vibrations at Γ with pressure", "method": {"name": "harmonic modes at Γ, from force constants by perturbation theory in r²SCAN, in cells with 2% less and more volume, with the shape and atoms relaxed", "program": "The DFT code, with our own scripts for the modes and their slopes", "known_error": "In our tests on 14 insulators without moments, half of 62 measured slopes, all under 10 cm⁻¹ per GPa, were met within 0.4, and nine in ten within 1.1."}, "notes": ["A Grüneisen parameter is −d ln ν/d ln V, and a slope is that times the frequency over the bulk modulus, both at zero pressure and 0 K.", "In our tests, two codes' Grüneisen parameters differed by up to 0.15 for lines above 170 cm⁻¹, and mostly by up to 0.4 for those from 90 to 150, and none under 90 was compared. For a line near 90 cm⁻¹ that pressure softens fast, they were −5.9 and −4.4.", "Polar modes are taken at their transverse frequencies.", "The values leave out spin–orbit coupling.", "The remaining notes are on the crystal's structure and ground state.", "The measured crystal that matches it was made under high pressure, and may be only metastable at normal pressure.", "In our tests on compounds of Rh, Ir, Pd, Pt or Au with oxygen or a halogen, the gap in r²SCAN was typically 30 to 50% narrower than HSE06's, which may itself be too wide.", "With spin–orbit coupling a gap in r²SCAN is usually too narrow, so it needn't be nearer the real one than the gap without."], "structure": {"origin_choice": 2, "cell": {"a": 6.012, "c": 10.07}, "sites": [["Ca", "4a", 0, 0.25, 0.125], ["Au", "8d", 0, 0, 0.5], ["O", "16f", 0.1564, 0.0445, 0.3256]], "relaxed_in": "r²SCAN", "starting_structure": "a measured one from the Crystallography Open Database"}, "values": {"highest_mode_slope_cm-1_per_GPa": 3.4, "highest_mode_gruneisen_parameter": 0.61, "least_gruneisen_parameter_of_modes_from_50_cm-1": 0.2, "modes": [{"frequency_cm-1": 107, "symmetry": "Bu", "allowed_in": "neither Raman nor infrared", "gruneisen_parameter": 0.7, "slope_cm-1_per_GPa": 0.7, "kinetic_energy_and_motion": "Au 90%"}, {"frequency_cm-1": 123, "symmetry": "Eu", "allowed_in": "infrared", "gruneisen_parameter": 0.2, "slope_cm-1_per_GPa": 0.2, "kinetic_energy_and_motion": "Au 93%"}, {"frequency_cm-1": 126, "symmetry": "Au", "allowed_in": "infrared", "gruneisen_parameter": 1.6, "slope_cm-1_per_GPa": 1.8, "kinetic_energy_and_motion": "Au 86%"}, {"frequency_cm-1": 139, "symmetry": "Bu", "allowed_in": "neither Raman nor infrared", "gruneisen_parameter": 1.3, "slope_cm-1_per_GPa": 1.6, "kinetic_energy_and_motion": "Au 95%"}, {"frequency_cm-1": 146, "symmetry": "Au", "allowed_in": "infrared", "gruneisen_parameter": 1.0, "slope_cm-1_per_GPa": 1.2, "kinetic_energy_and_motion": "Au 87%"}, {"frequency_cm-1": 154, "symmetry": "Au", "allowed_in": "infrared", "gruneisen_parameter": 3.8, "slope_cm-1_per_GPa": 5.3, "kinetic_energy_and_motion": "Ca 78%, Au 21%"}, {"frequency_cm-1": 163, "symmetry": "Eu", "allowed_in": "infrared", "gruneisen_parameter": 1.1, "slope_cm-1_per_GPa": 1.6, "kinetic_energy_and_motion": "Au 61%, Ca 36%"}, {"frequency_cm-1": 187, "symmetry": "Bg", "allowed_in": "Raman", "gruneisen_parameter": 3.32, "slope_cm-1_per_GPa": 5.5, "kinetic_energy_and_motion": "Ca 98%"}, {"frequency_cm-1": 204, "symmetry": "Eg", "allowed_in": "Raman", "gruneisen_parameter": 1.58, "slope_cm-1_per_GPa": 2.9, "kinetic_energy_and_motion": "Ca 90%"}, {"frequency_cm-1": 208, "symmetry": "Eu", "allowed_in": "infrared", "gruneisen_parameter": 1.56, "slope_cm-1_per_GPa": 2.9, "kinetic_energy_and_motion": "Ca 51%, Au 44%"}, {"frequency_cm-1": 226, "symmetry": "Ag", "allowed_in": "Raman", "gruneisen_parameter": 2.36, "slope_cm-1_per_GPa": 4.7, "kinetic_energy_and_motion": "O 100%"}, {"frequency_cm-1": 237, "symmetry": "Bu", "allowed_in": "neither Raman nor infrared", "gruneisen_parameter": 0.49, "slope_cm-1_per_GPa": 1.0, "kinetic_energy_and_motion": "Au 98%"}, {"frequency_cm-1": 270, "symmetry": "Eg", "allowed_in": "Raman", "gruneisen_parameter": 2.15, "slope_cm-1_per_GPa": 5.2, "kinetic_energy_and_motion": "O 90%"}, {"frequency_cm-1": 295, "symmetry": "Bg", "allowed_in": "Raman", "gruneisen_parameter": 1.32, "slope_cm-1_per_GPa": 3.5, "kinetic_energy_and_motion": "O 98%"}, {"frequency_cm-1": 353, "symmetry": "Eu", "allowed_in": "infrared", "gruneisen_parameter": 1.26, "slope_cm-1_per_GPa": 3.9, "kinetic_energy_and_motion": "O 93%"}, {"frequency_cm-1": 359, "symmetry": "Au", "allowed_in": "infrared", "gruneisen_parameter": 1.18, "slope_cm-1_per_GPa": 3.8, "kinetic_energy_and_motion": "O 95%"}, {"frequency_cm-1": 391, "symmetry": "Bu", "allowed_in": "neither Raman nor infrared", "gruneisen_parameter": 1.13, "slope_cm-1_per_GPa": 3.9, "kinetic_energy_and_motion": "O 95%"}, {"frequency_cm-1": 475, "symmetry": "Eg", "allowed_in": "Raman", "gruneisen_parameter": 1.02, "slope_cm-1_per_GPa": 4.3, "kinetic_energy_and_motion": "O 100%; stretches Au–O"}, {"frequency_cm-1": 477, "symmetry": "Bg", "allowed_in": "Raman", "gruneisen_parameter": 1.12, "slope_cm-1_per_GPa": 4.7, "kinetic_energy_and_motion": "O 100%; stretches Au–O"}, {"frequency_cm-1": 499, "symmetry": "Ag", "allowed_in": "Raman", "gruneisen_parameter": 0.97, "slope_cm-1_per_GPa": 4.3, "kinetic_energy_and_motion": "O 100%; stretches Au–O"}, {"frequency_cm-1": 529, "symmetry": "Bu", "allowed_in": "neither Raman nor infrared", "gruneisen_parameter": 0.79, "slope_cm-1_per_GPa": 3.7, "kinetic_energy_and_motion": "O 94%; stretches Au–O"}, {"frequency_cm-1": 543, "symmetry": "Eu", "allowed_in": "infrared", "gruneisen_parameter": 0.66, "slope_cm-1_per_GPa": 3.2, "kinetic_energy_and_motion": "O 89%; stretches Au–O"}, {"frequency_cm-1": 569, "symmetry": "Au", "allowed_in": "infrared", "gruneisen_parameter": 0.71, "slope_cm-1_per_GPa": 3.6, "kinetic_energy_and_motion": "O 87%; stretches Au–O"}, {"frequency_cm-1": 587, "symmetry": "Ag", "allowed_in": "Raman", "gruneisen_parameter": 0.63, "slope_cm-1_per_GPa": 3.3, "kinetic_energy_and_motion": "O 100%; stretches Au–O"}, {"frequency_cm-1": 599, "symmetry": "Eg", "allowed_in": "Raman", "gruneisen_parameter": 0.59, "slope_cm-1_per_GPa": 3.1, "kinetic_energy_and_motion": "O 100%; stretches Au–O"}, {"frequency_cm-1": 608, "symmetry": "Au", "allowed_in": "infrared", "gruneisen_parameter": 0.68, "slope_cm-1_per_GPa": 3.7, "kinetic_energy_and_motion": "O 90%; stretches Au–O"}, {"frequency_cm-1": 611, "symmetry": "Eu", "allowed_in": "infrared", "gruneisen_parameter": 0.62, "slope_cm-1_per_GPa": 3.4, "kinetic_energy_and_motion": "O 91%; stretches Au–O"}, {"frequency_cm-1": 623, "symmetry": "Bu", "allowed_in": "neither Raman nor infrared", "gruneisen_parameter": 0.63, "slope_cm-1_per_GPa": 3.5, "kinetic_energy_and_motion": "O 94%; stretches Au–O"}, {"frequency_cm-1": 625, "symmetry": "Bg", "allowed_in": "Raman", "gruneisen_parameter": 0.61, "slope_cm-1_per_GPa": 3.4, "kinetic_energy_and_motion": "O 100%; stretches Au–O"}], "bulk_modulus_GPa": 113, "percent_change_of_axes_for_1_percent_of_volume": {"a": 0.39, "c": 0.21}}, "ground_state": {"method": "r²SCAN", "program": "dft", "energy_above_hull_meV_per_atom": 0, "magnetic_order": "none"}, "notes_on_the_results": {"notes": ["A separate calculation of its harmonic spectrum, by frozen waves, found no imaginary mode at its own wavevectors."]}, "run_times": {"this_property": ["r²SCAN relaxation in a fixed cell, 5 runs (14 atoms, 6×6×6 k-mesh): from 7 s (1 step) to 10 s (2 steps) on 16 vCPUs, summing to 43 s.", "r²SCAN DFPT Γ-point phonons with their ground state, 3 runs (14 atoms, 75 k-points): 19 to 27 s each on 16 vCPUs (AMD EPYC), summing to 68 s.", "Together these used 30 vCPU-minutes."]}}